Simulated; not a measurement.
{"series": "Capture at the (+2/+1) level of interstitials in α-quartz SiO₂", "what_changes": "the atom that is put in", "about": "These values are gathered from the members' own records, and the series may have further members that aren't given here. A pair of members is compared in the methods that have both. The methods disagree on it if two put it in opposite orders, each by more than any stated margin, and it's otherwise too close to tell if one is within that margin. Signs are counted likewise. A percentage is null where the mean size is within the margin. Agreement between methods doesn't show that they're right.", "quantities": [{"quantity": "the level above the valence band, in eV", "methods_and_checks": ["DFT, in supercells of 120 to 224 sites, with the screened hybrid HSE06, r²SCAN with 1/ε∞ of exact exchange (DD-r²SCAN), the middle-range hybrid HISS and plain r²SCAN. Each has its own band edges and its own curves, along the line between the two charges' minima. A small v is a vacancy. HSE06's levels passed their lab check, missing 55 measured ones, mostly in Si, Ge and GaN, by 0.13 eV on average (10% of the gap), while HISS's and r²SCAN's failed it. HSE06's differences within a host missed by 0.14 eV, nearly their own mean size, its only three in oxides were about 0.4 eV too shallow, and no gate oxide or silicon nitride was checked."], "members": [{"member": "C_i", "note": "+1 is never the stable charge. Its own record has further notes. Its +2 is a form that was reached from a neighbouring charge, 1.34 eV (17% of the gap) under the search's, and other members may have such a form uncounted. The search for starts, in HSE06 or r²SCAN, met a state well under its own lowest C_i(+2), at this charge or another, in which the host had rearranged further or another defect had formed. That state wasn't taken as a start. The search for starts, in HSE06 or r²SCAN, met a state well under its own lowest C_i(+1), at this charge or another, in which the host had rearranged further or another defect had formed. That state wasn't taken as a start.", "HSE06": 2.96, "DD-r²SCAN": 4.65, "HISS": 3.7, "r²SCAN": 2.02}, {"member": "Fe_i", "note": "Its own record has further notes.", "HSE06": 3.7, "DD-r²SCAN": 5.8, "HISS": 4.38, "r²SCAN": 2.6}, {"member": "Cu_i", "note": "Its own record has further notes.", "HSE06": 1.44, "r²SCAN": 0.59}, {"member": "Ag_i", "note": "Its own record has further notes. It's outside the gap in r²SCAN.", "HSE06": 0.19, "DD-r²SCAN": 1.58, "HISS": 0.69, "r²SCAN": -0.39}, {"member": "Ir_i", "note": "Its own record has further notes.", "HSE06": 2.62, "DD-r²SCAN": 4.1, "HISS": 3.34, "r²SCAN": 1.7}, {"member": "Pt_i", "note": "Its own record has further notes.", "HSE06": 1.92, "DD-r²SCAN": 3.38, "HISS": 2.61, "r²SCAN": 1.03}, {"member": "Au_i", "note": "Its own record has further notes. It's outside the gap in r²SCAN.", "HSE06": 0.68, "DD-r²SCAN": 2.19, "HISS": 1.31, "r²SCAN": -0.04}], "agreement": {"margin": 0.03, "all methods": {"on_each_member's_sign": {"agree": 5, "disagree": 2}, "on_each_pair's_order": {"agree": 21, "disagree": 0}}, "r²SCAN against HSE06": {"on_each_member's_sign": {"agree": 5, "disagree": 2}, "on_each_pair's_order": {"agree": 21, "disagree": 0}, "mean_difference": -0.857, "mean_absolute_difference_as_percent_of_the_mean_size": 44.4, "mean_absolute_difference_in_changes_between_members_as_percent_of_their_mean_size": 12.7}, "DD-r²SCAN against HSE06": {"on_each_member's_sign": {"agree": 6, "disagree": 0}, "on_each_pair's_order": {"agree": 15, "disagree": 0}, "mean_difference": 1.6, "mean_absolute_difference_as_percent_of_the_mean_size": 79.8, "mean_absolute_difference_in_changes_between_members_as_percent_of_their_mean_size": 17.0}, "HISS against HSE06": {"on_each_member's_sign": {"agree": 6, "disagree": 0}, "on_each_pair's_order": {"agree": 15, "disagree": 0}, "mean_difference": 0.66, "mean_absolute_difference_as_percent_of_the_mean_size": 32.8, "mean_absolute_difference_in_changes_between_members_as_percent_of_their_mean_size": 5.9}}}, {"quantity": "the mean of the two charges' relaxation energies, in eV", "methods_and_checks": ["DFT, in supercells of 120 to 224 sites, with the screened hybrid HSE06, r²SCAN with 1/ε∞ of exact exchange (DD-r²SCAN), the middle-range hybrid HISS and plain r²SCAN. Each has its own band edges and its own curves, along the line between the two charges' minima. A small v is a vacancy. These missed their lab check: 20 in HSE06, mostly in GaN, were too large by 0.17 eV on average (53% of their mean), as an offset and not a factor, though changes within a host were good to 28%."], "members": [{"member": "C_i", "note": "+1 is never the stable charge. Its own record has further notes. Its +2 is a form that was reached from a neighbouring charge, 1.34 eV (17% of the gap) under the search's, and other members may have such a form uncounted.", "HSE06": 3.17, "DD-r²SCAN": 3.51, "HISS": 3.42, "r²SCAN": 2.82}, {"member": "Fe_i", "note": "Its own record has further notes.", "HSE06": 1.13, "DD-r²SCAN": 1.2, "HISS": 1.17, "r²SCAN": 1.11}, {"member": "Cu_i", "note": "Its own record has further notes. r²SCAN's rests on an extended curve.", "HSE06": 1.26, "r²SCAN": 1.14}, {"member": "Ag_i", "note": "Its own record has further notes. r²SCAN's rests on an extended curve.", "HSE06": 1.11, "DD-r²SCAN": 1.32, "HISS": 1.27, "r²SCAN": 0.88}, {"member": "Ir_i", "note": "Its own record has further notes.", "HSE06": 1.76, "DD-r²SCAN": 1.82, "HISS": 1.85, "r²SCAN": 1.66}, {"member": "Pt_i", "note": "Its own record has further notes.", "HSE06": 1.62, "DD-r²SCAN": 1.77, "HISS": 1.75, "r²SCAN": 1.49}, {"member": "Au_i", "note": "Its own record has further notes. r²SCAN's rests on an extended curve.", "HSE06": 1.1, "DD-r²SCAN": 1.21, "HISS": 1.2}]}, {"quantity": "the classical barrier to capturing a hole, in eV, where the level is in the gap and the curves give one under 2.5", "methods_and_checks": ["DFT, in supercells of 120 to 224 sites, with the screened hybrid HSE06, r²SCAN with 1/ε∞ of exact exchange (DD-r²SCAN), the middle-range hybrid HISS and plain r²SCAN. Each has its own band edges and its own curves, along the line between the two charges' minima. A small v is a vacancy. These missed their lab check: half of 16 in HSE06 were 0.12 to 2.3 eV where the measured activation energy is under 0.09, so a high one doesn't show that the real capture is slow."], "members": [{"member": "C_i", "note": "+1 is never the stable charge. Its own record has further notes. Its +2 is a form that was reached from a neighbouring charge, 1.34 eV (17% of the gap) under the search's, and other members may have such a form uncounted.", "DD-r²SCAN": 0.0}, {"member": "Fe_i", "note": "Its own record has further notes. HSE06's and r²SCAN's rest on an extended curve."}, {"member": "Cu_i", "note": "Its own record has further notes. r²SCAN's rests on an extended curve.", "HSE06": 0.01, "r²SCAN": 0.06}, {"member": "Ag_i", "note": "Its own record has further notes.", "DD-r²SCAN": 0.01, "HISS": 0.07}, {"member": "Ir_i", "note": "Its own record has further notes.", "r²SCAN": 0.03}, {"member": "Pt_i", "note": "Its own record has further notes.", "HSE06": 0.08, "r²SCAN": 0.01}, {"member": "Au_i", "note": "Its own record has further notes.", "HSE06": 0.03, "HISS": 0.01}]}]}